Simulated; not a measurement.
{"series": "desorption of a radical, as the reaction changes (crystal: GaP; face: (110); cover of the other sites: none; other atom's group: nothing; at a surface Ga atom)", "what_changes": "the reaction", "about": "These values are gathered from the members' own records, and the series may have further members that aren't given here. A pair of members is compared in the methods that have both. The methods disagree on it if two put it in opposite orders, each by more than any stated margin, and it's otherwise too close to tell if one is within that margin. Signs are counted likewise. A percentage is null where the mean size is within the margin. Agreement between methods doesn't show that they're right.", "quantities": [{"quantity": "the desorption energy, in eV", "methods_and_checks": ["Plane-wave PAW DFT on slabs in the DFT code, with no zero-point terms. A learned potential proposed the structures, r²SCAN+rVV10 converged them, and any other method is a single point on those. Too few measurements were found to check this sort of step. Against the measured barrier to methyl's desorption from GaAs(001), whose face and coverage needn't be ours, r²SCAN+rVV10 was 0.37 eV too low (19% of its size). On the same structures the error was 0.26 eV (13%) in HSE06-D3(BJ), 0.36 eV (18%) in rev-vdW-DF2, 0.74 eV (38%) in RPBE. RPBE has no dispersion term, so can put a state that dispersion binds, as it does a large adsorbed molecule, far too high. The methods' agreement is therefore also counted without it."], "members": [{"member": "CH₃* → CH₃(g)", "r²SCAN+rVV10": 1.27, "HSE06-D3(BJ)": 1.33, "rev-vdW-DF2": 1.34, "RPBE": 0.91}, {"member": "Cl* → Cl(g)", "r²SCAN+rVV10": 2.59, "HSE06-D3(BJ)": 2.51, "rev-vdW-DF2": 2.5, "RPBE": 2.07}, {"member": "C₂H₅* → C₂H₅(g)", "r²SCAN+rVV10": 1.09, "HSE06-D3(BJ)": 1.16, "rev-vdW-DF2": 1.16, "RPBE": 0.62}, {"member": "H* → H(g)", "r²SCAN+rVV10": 1.57, "HSE06-D3(BJ)": 1.42, "rev-vdW-DF2": 1.6, "RPBE": 1.33}], "agreement": {"margin": 0.03, "all methods but RPBE": {"on_each_member's_sign": {"agree": 4, "disagree": 0}, "on_each_pair's_order": {"agree": 6, "disagree": 0}}, "all methods": {"on_each_member's_sign": {"agree": 4, "disagree": 0}, "on_each_pair's_order": {"agree": 6, "disagree": 0}}, "HSE06-D3(BJ) against r²SCAN+rVV10": {"on_each_member's_sign": {"agree": 4, "disagree": 0}, "on_each_pair's_order": {"agree": 6, "disagree": 0}, "mean_difference": -0.025, "mean_absolute_difference_as_percent_of_the_mean_size": 5.5, "mean_absolute_difference_in_changes_between_members_as_percent_of_their_mean_size": 16.7}, "rev-vdW-DF2 against r²SCAN+rVV10": {"on_each_member's_sign": {"agree": 4, "disagree": 0}, "on_each_pair's_order": {"agree": 6, "disagree": 0}, "mean_difference": 0.02, "mean_absolute_difference_as_percent_of_the_mean_size": 4.0, "mean_absolute_difference_in_changes_between_members_as_percent_of_their_mean_size": 10.8}, "RPBE against r²SCAN+rVV10": {"on_each_member's_sign": {"agree": 4, "disagree": 0}, "on_each_pair's_order": {"agree": 6, "disagree": 0}, "mean_difference": -0.398, "mean_absolute_difference_as_percent_of_the_mean_size": 24.4, "mean_absolute_difference_in_changes_between_members_as_percent_of_their_mean_size": 19.8}}}]}